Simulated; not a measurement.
{"material": "amorphous Si₆₈Ba₁₆Al₁₀P₆ oxide", "nominal_atomic_percent": {"Al": 3.55, "Ba": 5.67, "O": 64.54, "P": 2.13, "Si": 24.11}, "how_its_cells_were_made": "The learned potential PET-MAD-S 1.6 cooled 6 melts of about 101 atoms (starting temperature 4000 to 4300 K) at 88 to 94 K/ps, with its pressure corrected to DFT's, to 45% of their starting temperature, and then to 300 K in a few ps. VASP, in r²SCAN+rVV10 without spin, then relaxed each glass's atoms and volume at 0 K. Springs kept the hot anions from pairing. So fast a quench leaves more disorder than a real glass has, and the composition may really crystallise or unmix.", "cell": "Number 2 of 6. One cell's values scatter about the glass's.", "atoms_in_the_cell": {"Al": 4, "Ba": 5, "O": 64, "P": 2, "Si": 24}, "structure": {"method": "A learned potential's quench, last relaxed in r²SCAN+rVV10 by our DFT code.", "cubic_cell_side_angstrom": 11.265, "positions_angstrom": {"Al": [[0.78, 7.8, 7.77], [8.67, 8.58, 3.0], [0.77, 1.41, 9.42], [3.14, 1.79, 0.22]], "Ba": [[3.56, 2.26, 8.03], [9.0, 10.97, 10.06], [7.95, 3.17, 2.22], [1.77, 5.08, 10.47], [2.24, 6.39, 3.59]], "O": [[1.98, 6.92, 6.84], [2.7, 1.58, 5.86], [7.3, 6.81, 6.56], [8.75, 5.53, 4.7], [0.08, 0.58, 10.89], [2.02, 10.06, 11.01], [7.96, 0.89, 0.89], [0.6, 10.28, 1.96], [3.96, 9.68, 9.07], [9.35, 8.91, 4.74], [3.7, 3.15, 1.17], [9.97, 7.65, 2.39], [7.2, 4.5, 10.74], [2.14, 2.45, 10.2], [4.16, 4.16, 3.54], [10.44, 2.91, 2.03], [3.16, 4.94, 8.33], [10.32, 4.69, 6.79], [0.15, 5.4, 2.21], [4.65, 6.88, 7.19], [6.8, 1.38, 6.26], [3.72, 1.65, 3.4], [8.38, 10.13, 2.33], [7.24, 7.59, 3.03], [7.57, 4.06, 6.31], [10.98, 4.09, 4.38], [8.94, 5.54, 1.18], [6.3, 8.32, 8.53], [11.06, 8.71, 6.63], [8.7, 6.56, 10.03], [6.36, 5.32, 2.24], [0.02, 3.04, 8.78], [2.84, 6.91, 0.81], [1.58, 8.85, 8.8], [6.22, 10.34, 10.13], [6.44, 3.02, 8.38], [6.09, 10.66, 1.56], [4.42, 9.22, 0.41], [2.1, 0.94, 1.3], [3.44, 5.23, 5.68], [10.99, 6.64, 5.01], [5.77, 10.67, 7.48], [8.81, 10.66, 7.26], [4.73, 11.25, 5.12], [4.45, 0.7, 11.08], [9.97, 0.15, 5.39], [10.95, 0.49, 8.2], [10.97, 6.7, 0.06], [6.83, 7.06, 0.58], [6.46, 5.6, 8.61], [0.76, 8.76, 4.08], [5.15, 3.29, 6.01], [4.93, 7.44, 2.25], [7.24, 10.26, 5.26], [1.76, 3.57, 2.92], [5.98, 5.45, 4.83], [9.98, 8.85, 10.09], [11.08, 6.72, 8.77], [2.12, 0.28, 8.86], [7.19, 0.91, 3.27], [8.81, 4.02, 8.8], [2.82, 8.86, 2.54], [9.44, 2.19, 7.02], [2.28, 10.86, 4.12]], "P": [[7.43, 0.07, 2.05], [6.32, 6.79, 2.08]], "Si": [[6.08, 11.2, 5.97], [0.15, 3.81, 2.81], [7.4, 5.52, 5.59], [3.67, 8.14, 1.32], [6.15, 6.93, 7.74], [3.3, 0.74, 4.69], [5.52, 9.73, 8.77], [10.04, 3.47, 7.87], [10.26, 5.2, 5.27], [7.26, 4.29, 9.11], [10.19, 7.32, 9.98], [1.62, 9.81, 3.13], [9.96, 0.64, 7.0], [3.25, 6.0, 7.15], [7.88, 5.92, 11.25], [5.22, 10.61, 0.17], [6.56, 2.88, 6.74], [2.38, 10.06, 9.41], [1.13, 11.12, 0.64], [4.69, 4.48, 5.01], [8.81, 10.28, 5.65], [10.32, 6.37, 1.49], [10.91, 8.26, 5.13], [3.3, 3.03, 2.71]]}}, "density": {"method": "The volume that VASP's r²SCAN+rVV10 gave after the learned potential's quench.", "known_error": "It was 4% from the measured density (root mean square) in 45 oxide glasses and dense films.", "g_per_cm3": 2.97}, "thermal_conductivity": {"method": "Calculated by the harmonic theory of Allen and Feldman, in r²SCAN+rVV10 without spin, by our plane-wave PAW DFT code. That relaxed the cell's atoms again at its volume, to 0.003 eV/Å, and found its force constants by perturbation theory, at 500 eV and Γ. They were interpolated to 4×4×4 wavevectors, with the long-ranged forces of the Born charges. A mode's diffusivity sums its couplings to the others by the heat flux, and we gave that sum's delta function a Gaussian's standard deviation of 1.4 meV, which is four spacings of the lower half of the modes. The modes have Bose–Einstein statistics, and the structure is frozen at every temperature. Anharmonicity, the long free paths of sound waves, any electrons' heat and a film's interfaces are left out.", "known_error": "It usually reads low, and it failed its check on films. For about 55 bulk oxide glasses at room temperature, it gave a median 0.8 of the measured value, and 0.65 to 1.1 for eight in ten. About a quarter of those were measured as diffusivities, which we multiplied by our own heat capacities. For 19 oxide and nitride films the median was 0.8 too, but that range was 0.5 to 1.6, and it predicted the changes between one laboratory's films no better than assuming none. In–Zn and In–Ga–Zn oxides read 0.45 to 0.75, and no oxide of Hf or Zr could be checked. Other temperatures are nearly unchecked, and the cold values can be much lower still, as Si₃N₄'s was at 100 K.", "at_300_k_w_per_m_k": 0.754, "along_x_y_and_z_at_300_k_w_per_m_k": [0.786, 0.704, 0.772], "by_temperature_w_per_m_k": {"100 K": 0.37, "150 K": 0.517, "200 K": 0.622, "250 K": 0.697, "300 K": 0.754, "400 K": 0.832, "500 K": 0.881, "600 K": 0.914}}, "dielectric_response": {"method": "Perturbation theory in r²SCAN+rVV10 by our DFT code, on a shifted 2×2×2 mesh, with the ions' part from the harmonic modes at Γ. One soft mode can dominate that part in a cell.", "known_error": "These weren't themselves checked against measurements. In 356 oxide cells both constants were a median 2% above those of a method in VASP, whose static constant erred by about 25% against measured oxides. That one was 1.6 to 1.8 times too high for five of nine films with much La or Zr, and only 0.4 to 0.6 of the four highest measured constants, those of Nb₂O₅, SrTa₂O₆, LaLuO₃ and a bismuth borate.", "electronic_dielectric_constant": 2.43, "static_dielectric_constant": 6.1, "mean_born_charges_e": {"Al": 2.73, "Ba": 2.6, "O": -1.69, "P": 3.43, "Si": 3.21}}, "run_times": ["r²SCAN+rVV10 relaxation, perturbation theory with a field and Allen–Feldman sums in our DFT code (99 atoms): 431 s on 16 vCPUs (AMD EPYC)."]}